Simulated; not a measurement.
{"formula": "RbCuRuF6", "space_group": "C2/c", "property": "relaxed structure and formation energy", "method": {"name": "r²SCAN", "program": "dft", "known_error": "On oxides and halides in our tests, it missed measured formation enthalpies by 0.07 eV per atom and volumes by 1% on average. Its competing phases and elements may have used any of our builds. Put on one zero, their energies agreed within 0.13 meV per atom in nine of ten, but about one magnetic run in fifty ended in another state."}, "notes": ["A learned potential took the relaxation's first steps, and DFT finished it. No distortion of lower symmetry was looked for, except any that an order of spins or orbitals brings, so the crystal may be unstable against one.", "The hull is built from a list of measured and predicted phases of these elements, in the same method. Most of those were relaxed by a learned potential and then loosely by DFT, which in a few left the potential's cell as it was.", "In our tests the cohesive energies of 22 transition metals missed by 0.4 eV per atom on average, and a compound carries its elements' errors in proportion.", "A label such as F1 counts that element's sites, in the structure's order.", "The formation energy is relative to bcc Rb, fcc Cu, hcp Ru and F₂ molecules.", "Our list of phases has no other structure of this formula, so none was compared.", "The calculation leaves out spin–orbit coupling, which is strong on Ru, and can change or remove the moments, and with them the order and any gap.", "r²SCAN can choose the wrong magnetic order, or give one to a crystal that really has none."], "caution": "Some of these results are doubtful; see the notes after them.", "structure": {"cell": {"a": 10.068, "b": 10.604, "c": 7.036, "beta": 131.76}, "sites": [["Rb", "4e", 0, 0.3501, 0.25], ["Cu", "4a", 0, 0, 0], ["Ru", "4c", 0.25, 0.25, 0], ["F", "4e", 0, 0.0664, 0.25], ["F", "4e", 0, 0.6763, 0.25], ["F", "8f", 0.2028, 0.1105, 0.133], ["F", "8f", 0.2096, 0.1475, 0.7339]], "relaxed_in": "r²SCAN", "before_relaxation": {"source": "a calculated one from the Alexandria database", "space_group": "Imma", "cell": {"a": 7.218, "b": 7.551, "c": 10.847}, "sites": [["Rb", "4e", 0, 0.25, 0.5953], ["Cu", "4c", 0.25, 0.25, 0.25], ["Ru", "4a", 0, 0, 0], ["F", "4e", 0, 0.25, 0.3158], ["F", "4e", 0, 0.25, 0.9306], ["F", "16j", 0.2033, 0.0407, 0.1197]]}}, "values": {"formation_energy_eV_per_atom": -2.152, "energy_above_hull_meV_per_atom": 41, "cohesive_energy_eV_per_atom": 3.95, "band_gap_eV": 0.39, "gap_is_direct": false, "least_direct_gap_eV": 0.41, "density_g_per_cm3": 4.32, "volume_Å3_per_atom": 15.57, "magnetic_order": "antiferromagnetic", "kind_of_order_is_decided_in_this_method": true, "net_moment_μB_per_formula_unit": 0.0, "dimensions_of_bonding": 3, "is_polar": false, "nearest_neighbours_Å": {"Cu–F": 1.89, "Ru–F": 1.96, "Rb–F": 2.85}, "neighbours": {"Rb": "10 F at 2.85 to 3.53 Å [4 more F at 3.68 to 3.74 Å]", "Cu": "6 F (2 at 1.89, 2 at 1.97 and 2 at 2.23 Å) [CuF₆ octahedron, uneven bonds, angles 81 to 99°]", "Ru": "6 F (2 at 1.96, 2 at 1.97 and 2 at 2.04 Å) [RuF₆ octahedron, angles 81 to 99°]", "F1": "2 Cu at 1.89 Å (136° apart) and 1 Rb at 3.01 Å", "F2": "2 Ru at 2.04 Å (135° apart) and 3 Rb (1 at 3.46 and 2 at 3.53 Å)", "F3": "1 Cu at 1.97 Å, 1 Ru at 1.97 Å (Cu–F–Ru 136°) and 1 Rb at 3.27 Å", "F4": "1 Ru at 1.96 Å, 1 Cu at 2.23 Å (Ru–F–Cu 126°) and 2 Rb at 2.85 and 3.33 Å"}, "shortest_distances_of_other_pairs_Å": {"Cu–Cu": 3.52, "Cu–Ru": 3.66, "Ru–Ru": 3.76}, "lowest_mixture_of_other_formulas": [{"formula": "RbRuF5", "space_group": "P2_12_12_1", "share_of_atoms": 0.389, "formation_energy_eV_per_atom": -2.394, "structure_is_by_analogy": true}, {"formula": "CuF2", "space_group": "P2_1/c", "share_of_atoms": 0.333, "formation_energy_eV_per_atom": -1.833, "structure_is_from": "the Materials Project"}, {"formula": "Rb2RuF6", "space_group": "P-3m1", "share_of_atoms": 0.25, "formation_energy_eV_per_atom": -2.604, "structure_is_from": "OQMD"}, {"formula": "Ru", "share_of_atoms": 0.028}], "energy_above_that_mixture_meV_per_atom": 41}, "notes_on_the_results": {"notes": ["The crystal's relaxation began in space group Imma with 18 atoms in the primitive cell, and didn't keep that symmetry.", "Through its 6 F, Cu shares corners with 2 Cu (Cu–F–Cu 136°) and 4 Ru. Through its 6 F, Ru shares corners with 4 Cu and 2 Ru (Ru–F–Ru 135°). That count leaves out Rb.", "The band gap is indirect, from the zone-boundary point k = (0, 1, 0) to the zone-boundary point k = (0.5, 0.5, −0.5). The least direct gap lies at the zone-boundary point k = (0.5, 0.5, −0.5). Here k is in the reciprocal axes of the conventional cell.", "Without a U, the gap in r²SCAN of a compound with moments on an open d shell can be several times too narrow."]}, "run_times": {"relaxation_and_ground_state": ["The learned potential PET-MAD, first guess at the structure, which DFT may not use (18 atoms): 16 s on 4 vCPUs (AMD EPYC).", "r²SCAN single point, 5 runs (18 atoms): from 7 s (72 k-points, light settings) to 36 s (45 k-points, spin-polarised) on 4 vCPUs, summing to 1.7 min.", "r²SCAN single point, 18 runs (spin-polarised): from 13 s (18 atoms, 72 k-points, light settings) to 80 s (18 atoms, 7×7×7 k-mesh) on 16 vCPUs (Intel Xeon), summing to 10 min.", "r²SCAN relaxation, 5 runs (18 atoms, spin-polarised): from 35 s (144 k-points, 5 steps) to 76 s (144 k-points, 8 steps) on 16 vCPUs (Intel Xeon), summing to 5.0 min.", "r²SCAN single point with band energies, 3 runs (18 atoms, 150 k-points, spin-polarised): from 32 s (bands at 98 k-points) to 84 s (bands at 248 k-points) on 16 vCPUs (Intel Xeon), summing to 2.6 min.", "Together these used 4.9 vCPU-hours."]}}